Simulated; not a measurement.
{"formula": "Ba2RhNbO6", "space_group": "Fm-3m", "property": "orbital make-up of the electronic states", "method": {"name": "r²SCAN, with Löwdin's projections of the states", "program": "our DFT code", "known_error": "In our tests on 61 crystals, our DFT code and VASP agreed within 0.05 eV on a centre and 1 point on a share nine times in ten, but another choice of orbitals often changes a share by 10 to 60% of itself, and typically moves a centre by 0.1 eV, or by 0.3 for an early metal's d and 0.7 for a metal's p."}, "notes": ["Our DFT code projects the states on free atoms' orbitals, made orthogonal by Löwdin's method, and our own script averages over energy, so counts and shares are approximate.", "A shell's centre is the mean energy of the middle 80% of its filled states, over all its element's atoms, and its marks are the means around their 10% and 90% points. Its count includes its share of the bonds, so a formally empty shell has one too.", "What a shell has below the lowest energy that is counted, as in the 2s bands of N, O and F, is left out, so its count can be short.", "Energies are from the valence-band top, and states are counted down to −12 eV, or −17 for Ba 5p. A shell may have gaps between its marks, so its centre is a mean and needn't be a level. Weight in a distant band can pull a mark far out, and the centre too.", "The shares of the highest filled and the lowest empty state are means over any states that are degenerate with them. Those within 0.3 eV can differ, since a flatter band nearby can outweigh that state.", "The rest of the states lies in shells that aren't named, such as most elements' outer s, or in no orbital, as between the atoms. Most metals' empty p shells aren't projected on, so their neighbours' counts and shares take in part of that weight.", "The empty d shell of Ba is projected on for the shares, and not for the counts.", "The d shell of Ba is wide enough to take in part of the neighbours' states, so its weight in the filled states can be too high.", "These states are calculated without spin–orbit coupling, which would split Ba 5p.", "The remaining notes are on the crystal's structure and ground state.", "In our tests on compounds of Rh, Ir, Pd, Pt or Au with oxygen or a halogen, the gap in r²SCAN was typically 30 to 50% narrower than HSE06's, which may itself be too wide."], "caution": "The crystal's structure or ground state is in some doubt; see the notes after the results.", "structure": {"cell": {"a": 8.098}, "sites": [["Ba", "8c", 0.25, 0.25, 0.25], ["Rh", "4a", 0, 0, 0], ["Nb", "4b", 0.5, 0.5, 0.5], ["O", "24e", 0.254, 0, 0]], "relaxed_in": "r²SCAN", "starting_structure": "a calculated one from the Alexandria database"}, "values": {"filled_shells": {"Ba 5p": {"electrons_per_atom": 5.9, "centre_eV": -11.44, "lower_mark_eV": -11.8, "upper_mark_eV": -9.6}, "Rh 4d": {"electrons_per_atom": 7.2, "centre_eV": -2.59, "lower_mark_eV": -5.8, "upper_mark_eV": -0.2}, "Nb 4d": {"electrons_per_atom": 2.7, "centre_eV": -4.73, "lower_mark_eV": -6.8, "upper_mark_eV": -2.3}, "O 2p": {"electrons_per_atom": 5.1, "centre_eV": -3.45, "lower_mark_eV": -5.8, "upper_mark_eV": -1.4}}, "shares_within_0.3_eV_of_the_valence_band_top_percent": {"Rh 4d": 55, "O 2p": 42, "Ba 5d": 2, "the rest": 1}, "shares_within_0.3_eV_of_the_conduction_band_bottom_percent": {"Rh 4d": 59, "Nb 4d": 15, "O 2p": 13, "the rest": 13}, "shares_of_the_highest_filled_state_percent": {"Rh 4d": 54, "O 2p": 43, "Ba 5d": 1, "the rest": 1}, "shares_of_the_lowest_empty_state_percent": {"Rh 4d": 61, "Nb 4d": 17, "O 2p": 8, "Ba 5d": 1, "the rest": 12}}, "ground_state": {"method": "r²SCAN", "program": "our DFT code", "energy_above_hull_meV_per_atom": 12, "magnetic_order": "none"}, "notes_on_the_results": {"notes": ["The highest energy at which Ba 5p holds most of the states is −11.09 eV, and the next band begins 4.50 eV above that.", "The remaining notes are on the crystal's structure and ground state.", "The crystal lies 12 meV per atom above another structure of this formula, one built by analogy with a form of Ba₂CrNbO₆, in space group P6_3/mmc."]}, "run_times": {"this_property": ["Our DFT code, r²SCAN single point with density of states, 2 runs (10 atoms, 6×6×6 k-mesh, 12×12×12 k-mesh for the density of states): 5 to 11 s each on 16 vCPUs.", "Of these, the runs added for the analysis of the shells (methods run: r²SCAN) used 80 vCPU-seconds.", "Of these, the runs added for the analysis of the band edges (methods run: r²SCAN) used 2.9 vCPU-minutes.", "A calculation may also rest on runs that weren't added for it."]}}